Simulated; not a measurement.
{"formula": "BaSrGeO4", "space_group": "P2_12_12_1", "property": "piezoelectric response", "method": {"name": "r²SCAN, from the Berry phases and stresses of strained cells, the Born charges and the vibrations at Γ, at 0 K", "program": "dft", "known_error": "In our tests of r²SCAN on three crystals like wurtzite, d₃₃ was 2 to 20% from the measured one, and a soft crystal's coefficients, or those whose electrons' and atoms' parts largely cancel, can be much further off."}, "notes": ["The coefficients are the independent ones of one domain, in Voigt's notation, with x along a and y in the plane of a and b. e is for a held strain, and d for a free crystal. Both change sign in the inverted crystal.", "The remaining notes are on the crystal's structure and ground state.", "The gap in r²SCAN is typically 20 to 30% too narrow, by our tests."], "values": {"largest_longitudinal_e_C_per_m2": 0.02, "largest_longitudinal_d_pC_per_N": 0.4, "largest_shear_d_pC_per_N": 4.5, "size_of_hydrostatic_d_pC_per_N": 0.0, "largest_longitudinal_g_mV_m_per_N": 3.2, "largest_thickness_coupling_k2_percent": 0.0, "largest_shear_thickness_coupling_k2_percent": 0.1, "largest_clamped_film_e31f_C_per_m2": 0.15, "largest_harvesting_figure_GPa": 0.15, "e_C_per_m2": {"e14": -0.07, "e25": -0.01, "e36": 0.15}, "d_pC_per_N": {"d14": -1.9, "d25": -0.3, "d36": 4.5}, "elastic_constants_GPa": {"C11": 143, "C12": 39.9, "C13": 47.6, "C22": 153, "C23": 49.2, "C33": 149, "C44": 39.0, "C55": 47.6, "C66": 33.1}}, "structure": {"cell": {"a": 5.917, "b": 7.406, "c": 10.024}, "sites": [["Ba", "4a", 0.0153, 0.0851, 0.419], ["Sr", "4a", 0.018, 0.2475, 0.7995], ["Ge", "4a", 0.0163, 0.5301, 0.4166], ["O", "4a", 0.0049, 0.4154, 0.5713], ["O", "4a", 0.0954, 0.7538, 0.4447], ["O", "4a", 0.2385, 0.4377, 0.3217], ["O", "4a", 0.2376, 0.9879, 0.169]], "relaxed_in": "r²SCAN", "starting_structure": "a guess, made by putting other elements into another crystal's structure, and relaxing or resizing it with learned potentials"}, "ground_state": {"method": "r²SCAN", "program": "dft", "energy_above_hull_meV_per_atom": 0, "magnetic_order": "none"}, "notes_on_the_results": {"notes": ["The longitudinal e is largest in size along (x, y, z) = (0.58, 0.58, 0.58), at +0.02 C/m². Of that, 0.00 comes from the electrons with the atoms held, and +0.02 from the atoms' shifts.", "A plate's most nearly longitudinal thickness vibration has a coupling k² of under 0.1%, however the plate is cut. A shear thickness vibration's k² is up to 0.1%, with the normal along (x, y, z) = (0.00, 0.75, 0.66). Its motion is along (x, y, z) = (1.00, 0.00, 0.00), with an e of 0.07 C/m² in size and a stiffness at zero field of 39.4 GPa. The static permittivity along that normal is 14.8.", "In a film that its substrate holds in the plane, the transverse coefficient e₃₁,f, which is the charge on its faces for a stretch in the plane, is up to 0.15 C/m² in size, with the film's normal along c. With that normal, e₃₁,f is −0.15 C/m² for a stretch along (x, y, z) = (0.71, −0.71, 0.00), against +0.15 for one across that. Of the −0.15, −0.01 comes from the electrons with the atoms held, and −0.14 from the atoms' shifts, to which the vibration at 67 cm⁻¹ (61% Ba, 19% Ge and 14% O, by kinetic energy) gives −0.15. The harvesting figure e₃₁,f²/ε is up to 0.15 GPa, with the normal along c, where the film's relative permittivity is 16.5.", "In size, the largest longitudinal d is 0.4 pC/N, along (x, y, z) = (0.58, 0.58, 0.58). The largest voltage coefficient g of a plate with electrodes on its faces, which is d over the free crystal's permittivity, both along its normal, is 3.2 mV m/N, along (x, y, z) = (0.56, 0.60, 0.57). The largest shear coefficient of any cut is 4.5 pC/N in size, with the field along c, and the shear in the plane normal to the field. The crystal isn't polar, so an equal pressure on all sides gives no polarisation."]}, "run_times": {"this_property": ["r²SCAN DFPT Γ-point phonons, permittivity and Born charges with their ground state (28 atoms, 24 k-points, further k-points of its own for the field's response): 88 s on 16 vCPUs (AMD EPYC).", "r²SCAN single point with Berry-phase polarisation (28 atoms, 60 k-points): 35 s on 4 vCPUs (AMD EPYC).", "r²SCAN single point with Berry-phase polarisation, 6 runs (28 atoms, 60 k-points): 15 to 20 s each on 16 vCPUs (AMD EPYC), summing to 1.8 min.", "Together these used 55 vCPU-minutes."]}}